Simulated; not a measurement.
{"formula": "Ca2LuNbO6", "space_group": "P2_1/c", "property": "spin–orbit splittings at the band edges", "method": {"name": "r²SCAN with spin–orbit coupling", "program": "dft", "known_error": "In our tests on 11 semiconductors with no atom heavier than tellurium, r²SCAN's split-off energies were typically 5% under the measured ones (in Carrier and Wei, arXiv:cond-mat/0403409), while its gaps are usually too narrow, and its spin splittings have had only one test against measurement (Sakano et al., arXiv:1205.3005)."}, "notes": ["The bands, and so the gap, were made self-consistent with spin–orbit coupling, with no atom moved.", "The crystal has an inversion, which with time reversal keeps every level twofold, so no band's spins are split.", "r²SCAN puts lutetium's filled 4f level too high, so it may form the valence top here or mix into it, where a real crystal's doesn't.", "The remaining notes are on the crystal's structure and ground state.", "In a wide-gap oxide of Ti, V, Nb, Ta, Mo or W, the gap in r²SCAN is typically 0 to 15% below the measured edge of absorption, by our tests."], "caution": "The crystal's structure or ground state is in some doubt; see the notes after the results.", "structure": {"cell": {"a": 5.552, "b": 5.766, "c": 9.719, "beta": 124.76}, "sites": [["Ca", "4e", 0.2623, 0.054, 0.7477], ["Lu", "2a", 0, 0, 0], ["Nb", "2d", 0.5, 0, 0.5], ["O", "4e", 0.1546, 0.0432, 0.2634], ["O", "4e", 0.2637, 0.6876, 0.0538], ["O", "4e", 0.3785, 0.213, 0.0617]], "relaxed_in": "r²SCAN", "starting_structure": "a calculated one from the Open Quantum Materials Database"}, "values": {"r²SCAN_gap_without_the_coupling_eV": 3.79, "r²SCAN_gap_with_the_coupling_eV": 3.6, "valence_top_at": "Γ", "conduction_bottom_at": "Γ", "valence_spin_splitting_meV": 0, "valence_spin_splitting_coefficient_α_eV_Å": 0, "conduction_spin_splitting_meV": 0, "conduction_spin_splitting_coefficient_α_eV_Å": 0}, "ground_state": {"method": "r²SCAN", "program": "dft", "energy_above_hull_meV_per_atom": 0, "magnetic_order": "none"}, "notes_on_the_results": {"notes": ["Without the coupling, neither edge is a threefold level that lies clear of the other bands, so no split-off energy is given.", "The remaining notes are on the crystal's structure and ground state.", "Learned potentials relaxed some other structures of this formula and put them higher, and DFT didn't calculate them, so one may still be lower."]}, "run_times": {"this_property": ["r²SCAN+SOC single point with band energies (20 atoms, 36 k-points, with a search for the band edges over many further k-points): 21 s on 16 vCPUs (AMD EPYC)."]}}